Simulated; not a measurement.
{"material": "amorphous Si₅₈Al₃₅Ca₇ oxynitride with 14% N", "family": "silicate glasses and oxynitrides", "design": {"base": "Si", "second": "Ca", "second_percent": 7, "third": "Al", "third_percent": 35, "fourth": null, "fourth_percent": 0, "nitrogen": 14}, "nominal_atomic_percent": {"Al": 13.26, "Ca": 2.65, "N": 8.7, "O": 53.43, "Si": 21.97}, "method": "One cell of this glass, which learned potentials quenched from the melt and DFT then relaxed. One cell's values scatter about the glass's. Springs kept the hot anions from pairing. So fast a quench leaves more disorder than a real glass has, and the composition may really crystallise or unmix. VASP then calculated the cells in r²SCAN+rVV10 at one k-point, without spin. A cell counts as relaxed if no force is over 0.15 eV/Å. A learned potential proposes how the ions follow a strain or a field, and directions in which it slides are pinned. That can leave one cell's modulus a fifth too high. The moduli are Voigt's averages, an upper bound. Neighbours are counted within 1.32 times the cation's usual distance to its three nearest anions, and their means are over the cations. The mean bond length averages each kind of bond's median. The formation energy is from the elements' crystals and molecules, whose runs had their own cutoff and k-meshes, with no correction. The electrons' responses are plain r²SCAN's. The spectrum is of independent electrons on a finer mesh, with the empty bands raised by HSE06's shift. Tauc's line is fitted where α is 30,000 to 200,000 per cm, and no gap is given where it ends well below the cells' lowest transitions. The index is at 633 nm, from ε∞ in a finite field, with that spectrum's dispersion.", "check_against_measurements": {"summary": "Against measurements on dense films and bulk glasses of oxides and oxynitrides, this method's mean error, and its root-mean-square error in a change, were: density 1% low and 5% (45 cases); Young's modulus 18% low and 21% (29 cases); index 1% high and 3% (34 cases); dielectric constant κ 3% low and 37% (76 cases); Tauc gap 13% low and 23% (31 cases, and 1 with no value). Over amorphous materials of all sorts, they were 1% high and 2% for 50 bond lengths, and 1% high and 13% for 53 coordination numbers. No formation energy or thermal conductivity was compared.", "properties": {"density": {"bar": "met", "least_change_taken_as_resolved": "12%"}, "Young's modulus": {"bar": "missed, with an error in a change of 21% (23% among films), against a bar of 11% and 64% for predicting no change", "least_change_taken_as_resolved": "26%"}, "refractive index": {"bar": "missed, with an error in a change of 4.1% among films, against a bar of 3.5% and 19% for predicting no change", "least_change_taken_as_resolved": "7%"}, "dielectric constant κ": {"bar": "missed, with an error in a change of 37% (45% among films), against a bar of 15% and 90% for predicting no change", "least_change_taken_as_resolved": "57%"}, "Tauc gap": {"bar": "missed, with an error in a change of 23%, against a bar of 9% and 39% for predicting no change", "least_change_taken_as_resolved": "26%"}, "mean bond length": {"bar": "missed, with an error in a change of 2.7% among films, against a bar of 2% and 22% for predicting no change", "least_change_taken_as_resolved": "4%"}, "mean coordination number": {"bar": "missed, with an error in a change of 13% (15% among films), against a bar of 10% and 69% for predicting no change", "least_change_taken_as_resolved": "17%"}}}, "atoms_in_the_cell": {"Al": 14, "Ca": 3, "N": 8, "O": 54, "Si": 21}, "density_g_per_cm3": 2.697, "youngs_modulus_gpa": 100.613, "mean_coordination": 4.263, "mean_bond_length_angstrom": 1.796, "formation_energy_ev_per_atom": -2.802, "bulk_modulus_gpa": 61.394, "shear_modulus_gpa": 41.004, "failures": [], "structure_from_the_learned_potential": {"cubic_cell_side_angstrom": 10.843, "positions_angstrom": {"Al": [[9.306, 3.523, 3.889], [6.149, 2.863, 8.175], [1.202, 4.542, 5.129], [4.207, 6.7, 3.196], [9.809, 0.275, 7.519], [2.711, 1.139, 0.71], [2.196, 1.244, 8.957], [7.385, 10.54, 1.719], [1.113, 5.546, 8.228], [3.552, 3.914, 9.334], [4.702, 10.098, 1.408], [9.31, 6.881, 8.073], [6.05, 4.859, 10.467], [1.122, 2.224, 3.054]], "Ca": [[4.318, 3.75, 1.925], [10.041, 10.735, 4.369], [4.441, 5.552, 6.854]], "N": [[7.966, 1.339, 1.412], [0.618, 7.348, 8.38], [0.234, 4.215, 9.154], [8.299, 4.78, 4.73], [3.288, 9.789, 4.561], [7.326, 3.003, 6.734], [2.923, 10.435, 1.778], [4.35, 3.153, 7.769]], "O": [[4.097, 1.455, 3.79], [0.996, 6.16, 4.647], [0.315, 3.567, 3.966], [1.313, 0.574, 10.373], [6.197, 2.593, 3.003], [1.828, 6.538, 10.756], [2.986, 5.704, 2.266], [2.421, 2.383, 1.925], [0.99, 4.321, 0.881], [2.787, 3.846, 5.569], [3.775, 7.108, 4.892], [6.483, 5.716, 5.963], [1.662, 8.308, 3.179], [7.471, 7.265, 3.8], [5.178, 9.882, 8.935], [4.453, 0.608, 0.132], [1.734, 2.398, 7.63], [2.891, 2.401, 10.061], [10.097, 10.356, 9.022], [0.474, 4.477, 6.745], [10.061, 2.55, 0.126], [3.402, 1.219, 6.141], [9.922, 10.702, 0.71], [0.736, 8.872, 10.667], [6.372, 1.4, 9.211], [6.442, 0.983, 5.072], [2.791, 5.238, 8.359], [8.394, 0.315, 6.528], [2.755, 10.644, 8.237], [4.035, 8.598, 6.995], [6.33, 4.475, 8.822], [3.037, 8.349, 9.4], [1.645, 8.188, 6.071], [10.111, 2.0, 7.626], [0.4, 6.393, 2.128], [8.773, 7.356, 9.621], [8.784, 7.477, 1.45], [5.843, 10.79, 2.667], [9.675, 7.869, 6.677], [4.25, 8.342, 2.411], [4.304, 4.7, 10.692], [6.353, 10.015, 0.345], [6.417, 3.541, 0.732], [5.581, 5.58, 3.434], [10.494, 1.465, 2.532], [9.395, 5.214, 0.153], [6.884, 6.222, 0.25], [0.103, 10.089, 6.598], [1.51, 1.034, 4.307], [8.613, 3.689, 2.308], [8.895, 1.973, 4.669], [8.31, 9.62, 2.868], [10.031, 8.022, 3.78], [8.712, 5.368, 7.482]], "Si": [[5.681, 1.223, 3.701], [6.97, 5.805, 4.334], [0.556, 7.18, 3.514], [5.695, 0.182, 9.96], [3.178, 8.447, 5.617], [1.558, 7.803, 9.796], [3.744, 9.405, 8.387], [0.231, 3.219, 7.819], [7.769, 1.64, 5.822], [3.178, 2.713, 6.699], [7.788, 4.635, 6.391], [8.441, 6.556, 0.135], [0.078, 10.301, 10.367], [0.299, 8.478, 6.933], [7.347, 2.849, 1.81], [10.529, 4.094, 10.74], [3.018, 0.617, 4.704], [2.912, 9.276, 2.929], [8.613, 8.025, 2.943], [1.632, 5.744, 1.312], [9.619, 1.402, 1.177]]}}, "structure_relaxed_by_dft": {"cubic_cell_side_angstrom": 10.831, "positions_angstrom": {"Al": [[9.303, 3.532, 3.869], [6.139, 2.892, 8.166], [1.209, 4.538, 5.108], [4.208, 6.691, 3.175], [9.814, 0.257, 7.494], [2.701, 1.137, 0.709], [2.182, 1.212, 8.929], [7.367, 10.522, 1.706], [1.11, 5.537, 8.197], [3.493, 3.883, 9.341], [4.677, 10.074, 1.402], [9.308, 6.884, 8.065], [6.021, 4.851, 10.475], [1.131, 2.224, 3.058]], "Ca": [[4.314, 3.741, 1.966], [10.053, 10.735, 4.341], [4.702, 5.726, 7.294]], "N": [[7.958, 1.333, 1.401], [0.612, 7.336, 8.364], [0.224, 4.215, 9.136], [8.288, 4.787, 4.704], [3.301, 9.782, 4.568], [7.327, 3.009, 6.733], [2.903, 10.434, 1.779], [4.346, 3.179, 7.778]], "O": [[4.089, 1.468, 3.803], [0.979, 6.158, 4.638], [0.307, 3.568, 3.943], [1.3, 0.556, 10.352], [6.197, 2.592, 3.0], [1.817, 6.502, 10.733], [2.972, 5.697, 2.26], [2.431, 2.389, 1.928], [0.957, 4.304, 0.897], [2.75, 3.765, 5.491], [3.789, 7.111, 4.845], [6.452, 5.687, 5.936], [1.625, 8.339, 3.195], [7.432, 7.271, 3.802], [5.166, 9.896, 8.897], [4.436, 0.599, 0.125], [1.754, 2.406, 7.627], [2.864, 2.369, 10.049], [10.099, 10.3, 8.985], [0.484, 4.468, 6.727], [10.035, 2.535, 0.094], [3.424, 1.216, 6.164], [9.891, 10.672, 0.687], [0.744, 8.843, 10.661], [6.362, 1.43, 9.207], [6.441, 0.986, 5.066], [2.782, 5.235, 8.37], [8.393, 0.317, 6.517], [2.711, 10.585, 8.208], [4.06, 8.534, 6.998], [6.287, 4.55, 8.796], [3.053, 8.304, 9.39], [1.67, 8.165, 6.077], [10.128, 1.977, 7.613], [0.395, 6.409, 2.114], [8.746, 7.355, 9.61], [8.759, 7.463, 1.459], [5.825, 10.786, 2.651], [9.665, 7.866, 6.663], [4.233, 8.34, 2.387], [4.279, 4.671, 10.681], [6.338, 9.999, 0.331], [6.408, 3.531, 0.721], [5.58, 5.56, 3.376], [10.51, 1.448, 2.5], [9.361, 5.204, 0.141], [6.851, 6.223, 0.253], [0.117, 10.075, 6.556], [1.507, 1.031, 4.316], [8.616, 3.682, 2.287], [8.895, 1.986, 4.661], [8.29, 9.619, 2.87], [9.998, 8.012, 3.785], [8.689, 5.383, 7.459]], "Si": [[5.669, 1.221, 3.698], [6.943, 5.793, 4.312], [0.543, 7.184, 3.509], [5.684, 0.195, 9.944], [3.201, 8.419, 5.602], [1.558, 7.774, 9.78], [3.738, 9.375, 8.369], [0.245, 3.21, 7.807], [7.767, 1.644, 5.814], [3.201, 2.736, 6.675], [7.785, 4.634, 6.358], [8.415, 6.552, 0.138], [0.075, 10.265, 10.347], [0.311, 8.464, 6.909], [7.343, 2.841, 1.803], [10.501, 4.085, 10.718], [3.02, 0.618, 4.727], [2.895, 9.281, 2.933], [8.583, 8.023, 2.949], [1.617, 5.727, 1.311], [9.61, 1.39, 1.157]]}}, "run_times": ["melt and quench on the learned potential PET-MAD-S 1.6 (with VASP's single points, to correct its pressure), 6 runs (98 to 101 atoms): 6,014 to 8,423 s each on 4 vCPUs (AMD EPYC).", "r²SCAN+rVV10 relaxation in VASP, 6 runs (98 to 101 atoms): 360 to 756 s each on 16 vCPUs (AMD EPYC, Intel Xeon).", "r²SCAN response to a field in VASP, 4 runs (100 to 101 atoms): 1,109 to 1,699 s each on 16 vCPUs (AMD EPYC, Intel Xeon).", "r²SCAN+rVV10 force constants in VASP, 4 runs (100 to 101 atoms): 394 to 684 s each on 16 vCPUs (AMD EPYC, Intel Xeon).", "r²SCAN+rVV10 elastic constants in VASP, 6 runs (98 to 101 atoms): 814 to 1,088 s each on 16 vCPUs (AMD EPYC, Intel Xeon).", "HSE06 levels in VASP, 4 runs (100 to 101 atoms): 140 to 217 s each on 16 vCPUs (AMD EPYC, Intel Xeon).", "r²SCAN optical spectrum in VASP, 4 runs (100 to 101 atoms): 568 to 705 s each on 16 vCPUs (AMD EPYC).", "r²SCAN response to a field in VASP (again, by damped steps, as the Born charges had missed their sum rule) (101 atoms): 1,323 s on 16 vCPUs (Intel Xeon)."]}